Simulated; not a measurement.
{"formula": "SrBiGaO4", "space_group": "Cmcm", "property": "band gap", "method": {"name": "HSE06, without phonons or spin–orbit coupling, but for the values that name the coupling", "program": "dft", "known_error": "In our tests on 56 compounds of Tl, Pb or Bi, HSE06 without spin–orbit coupling missed the measured gap by 0.5 eV on average, and was usually too wide."}, "notes": ["HSE06's band edges were sought on its k-mesh, at points where the ground state's bands lie at or near their edges, and where its own levels pointed to a narrower gap. So a place that symmetry doesn't fix is usually taken from those bands, and is only rough.", "The change that spin–orbit coupling makes to the gap is from HSE06 made self-consistent with it.", "In our tests on 16 gaps under 4 eV, HSE06 with the coupling was 0.2 eV narrower than measured on average, and it can be 1 eV narrower in an ionic crystal.", "Coordinates of k are in the reciprocal axes of the conventional cell."], "structure": {"cell": {"a": 6.179, "b": 9.577, "c": 7.538}, "sites": [["Sr", "4a", 0, 0, 0], ["Bi", "4c", 0, 0.3252, 0.25], ["Ga", "4c", 0, 0.6396, 0.25], ["O", "8f", 0, 0.2622, 0.5464], ["O", "8g", 0.2205, 0.4983, 0.25]], "relaxed_in": "r²SCAN", "starting_structure": "a calculated one from the Alexandria database"}, "values": {"band_gap_eV": 2.95, "gap_type": "indirect", "valence_top_at": "near k = (0.03, 0.98, 0.46)", "conduction_bottom_at": "zone-boundary point k = (0, 1, 0)", "least_direct_gap_eV": 3.57, "least_direct_gap_at": "near k = (0, 1, 0.33)", "band_gap_with_spin_orbit_eV": 2.57, "least_direct_gap_with_spin_orbit_eV": 3.05}, "ground_state": {"method": "r²SCAN", "program": "dft", "energy_above_hull_meV_per_atom": 106, "band_gap_eV": 2.31, "band_gap_with_spin_orbit_eV": 1.95, "magnetic_order": "none"}, "run_times": {"this_property": ["HSE06 single point with band energies, 2 runs (14 atoms, bands at 4 k-points): 8 s (3×3×3 k-mesh) and 21 s (48 k-points) on 16 vCPUs.", "HSE06+SOC single point with band energies (14 atoms, 3×3×3 k-mesh, bands at 4 k-points): 55 s on 16 vCPUs (AMD EPYC).", "Together these used 22 vCPU-minutes."]}}